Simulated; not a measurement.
{"formula": "Li2Pb3PaS6", "space_group": "C2/m", "property": "effective masses", "method": {"name": "r²SCAN without spin–orbit coupling or phonons, as the bare bands' conductivity masses, averaged over each edge's carriers at 300 K", "program": "The DFT code and BoltzTraP2 26.3.1", "known_error": "We have no test on magnets or on bands as narrow as its holes', whose masses depend strongly on the functional, and whose real carriers often hop as small polarons."}, "notes": ["A carrier's mass is the harmonic mean over directions.", "The distance to the next band is the least at one k-point, among the states within 0.1 eV of the edge.", "A density-of-states mass is that of one band with both spins which would hold as many carriers.", "The moments are held in their order, which a real crystal may have lost at 300 K. Another order, even of nearly the same energy, can halve or double a heavy mass.", "Values are capped at 50 mₑ. A heavier mass is only rough, and the interpolation's noise can make it far too light.", "In reality an actinide's 5f bands are much changed by spin–orbit coupling and by correlation, which are left out, so the figures for any edge that is made of them are only a rough guide.", "Coordinates of k are in the reciprocal axes of the conventional cell.", "The remaining notes are on the crystal's structure and ground state.", "Few compounds of Pa have been made, so a missing competing phase is likelier than usual.", "A partly filled 5f shell has several states in r²SCAN, and a calculation can end in one that is up to 0.1 eV per atom above the lowest, with another gap and another ranking of the magnetic orders.", "r²SCAN puts the filled 5f levels of protactinium too high and the empty ones too low, so the real gap may be much wider than r²SCAN's.", "The ground state's two gaps alone don't show whether spin–orbit coupling has inverted the bands.", "With spin–orbit coupling a gap in r²SCAN is usually too narrow, unless the bands are inverted, so it needn't be nearer the real one than the gap without.", "r²SCAN can choose the wrong magnetic order, or give one to a crystal that really has none."], "caution": "Some of these results are doubtful; see the notes after them.", "values": {"electron_mass_mₑ": 1.4, "electron_masses_by_direction_mₑ": {"along [10−1]": 0.84, "at 2° from [101]": 1.8, "along b": 2.1}, "electron_density_of_states_mass_mₑ": 1.7, "effective_density_of_conduction_states_at_300_K_per_cm3": 5.7e+19, "conduction_bottom_at": "zone-boundary point k = (0.5, 0.5, −0.5)", "distance_to_the_next_conduction_band_of_its_spin_eV": 0.0, "distance_to_the_conduction_bottom_of_the_other_spin_eV": 0.13, "hole_mass_mₑ": "over 50", "hole_masses_by_direction_mₑ": {"at 17° from [101]": "over 50", "along b": "over 50", "at 15° from [10−1]": "over 50"}, "hole_density_of_states_mass_mₑ": 15, "effective_density_of_valence_states_at_300_K_per_cm3": 1.4e+21, "valence_top_at": "zone-boundary point k = (0, 0, 0.5)", "distance_to_the_next_valence_band_of_its_spin_eV": 1.43, "distance_to_the_valence_top_of_the_other_spin_eV": 1.34}, "structure": {"cell": {"a": 6.967, "b": 12.176, "c": 7.151, "beta": 108.02}, "sites": [["Li", "4g", 0, 0.1818, 0], ["Pb", "2c", 0, 0, 0.5], ["Pb", "4h", 0, 0.3332, 0.5], ["Pa", "2b", 0, 0.5, 0], ["S", "4i", 0.2617, 0, 0.243], ["S", "8j", 0.2398, 0.3391, 0.221]], "relaxed_in": "r²SCAN", "starting_structure": "a calculated one from the Alexandria database"}, "ground_state": {"method": "r²SCAN", "program": "dft", "energy_above_hull_meV_per_atom": 33, "magnetic_order": "ferromagnetic", "kind_of_order_is_decided_in_this_method": false}, "notes_on_the_results": {"notes": ["Spin–orbit coupling, which is left out, takes much of r²SCAN's gap, so the real masses may be far from these, and even several times lighter.", "Holes, whose edge lies at the zone-boundary point k = (0, 0, 0.5): 52 mₑ at 17° from [101], 150 along b and 170 at 15° from [10−1], with a harmonic mean of 95. Their density-of-states mass, that of one band with both spins which would hold as many carriers as all their valleys do, is 14.9 mₑ. At the edge's own wavevector, the next band of its spin lies 1.43 eV lower. Among the states within 0.1 eV of the edge, that vertical distance is no smaller. The other spin's edge lies about 1.34 eV lower.", "The gap of these bands, 0.71 eV, is well under HSE06's, 2.11, so their edges may be other states than the real ones, or have other shapes.", "The remaining notes are on the crystal's structure and ground state.", "The ground state's moments on protactinium are the spins alone, without the orbital moments that spin–orbit coupling brings. The real moments on protactinium, and their order, may be quite different, or they may vanish.", "The magnetic order is undecided, since the lowest states are too close to rank with confidence.", "The gap depends on the order: in r²SCAN and on the same k-points, another state, with opposed spins and no net moment, has a gap that is 0.05 eV wider."]}, "run_times": {"this_property": ["r²SCAN single point with band energies, 6 runs (12 atoms, 160 k-points, spin-polarised): from 8 s (bands at 28 k-points) to 49 s (bands at 320 k-points) on 16 vCPUs, summing to 2.5 min.", "BoltzTraP2, band interpolation and Boltzmann transport (12 atoms, 7 bands, 610 irreducible k-points): 33 s on 4 vCPUs (AMD EPYC).", "Together these used 42 vCPU-minutes."]}}